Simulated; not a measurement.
{"formula": "Cs3Pb2P7O21", "space_group": "P-1", "property": "band gap", "method": {"name": "HSE06, without phonons or spin–orbit coupling, but for the values that name the coupling", "program": "dft", "known_error": "In our tests on 56 compounds of Tl, Pb or Bi, HSE06 without spin–orbit coupling missed the measured gap by 0.5 eV on average, and was usually too wide."}, "notes": ["HSE06's band edges were sought on its k-mesh, at points where the ground state's bands lie at or near their edges, and where its own levels pointed to a narrower gap. So a place that symmetry doesn't fix is usually taken from those bands, and is only rough.", "The change that spin–orbit coupling makes to the gap is from HSE06 made self-consistent with it.", "HSE06's band edges weren't searched for again with the coupling, so its gap with that may really be narrower.", "In our tests on 16 gaps under 4 eV, HSE06 with the coupling was 0.2 eV narrower than measured on average, and it can be 1 eV narrower in an ionic crystal.", "Coordinates of k are in the reciprocal axes of the conventional cell."], "caution": "The crystal's structure or ground state is in some doubt; see the notes after the results.", "values": {"band_gap_eV": 6.43, "gap_type": "direct", "valence_top_at": "near k = (0.37, 0.36, 0.64)", "conduction_bottom_at": "near k = (0.37, 0.36, 0.64)", "least_direct_gap_eV": 6.43, "band_gap_with_spin_orbit_eV": 5.68, "least_direct_gap_with_spin_orbit_eV": 5.68}, "structure": {"cell": {"a": 6.805, "b": 7.916, "c": 22.226, "alpha": 86.49, "beta": 83.11, "gamma": 65.88}, "sites": [["Cs", "2i", 0.128, 0.3144, 0.2355], ["Cs", "2i", 0.2475, 0.7902, 0.8881], ["Cs", "2i", 0.3011, 0.8021, 0.4211], ["Pb", "2i", 0.3937, 0.8302, 0.1146], ["Pb", "2i", 0.4145, 0.8109, 0.6244], ["P", "2i", 0.0135, 0.338, 0.9342], ["P", "2i", 0.0396, 0.5955, 0.5887], ["P", "2i", 0.0453, 0.8786, 0.2659], ["P", "2i", 0.195, 0.2549, 0.5177], ["P", "2i", 0.2745, 0.2723, 0.038], ["P", "2i", 0.3628, 0.1517, 0.7462], ["P", "2i", 0.4663, 0.5593, 0.2493], ["O", "2i", -0.0011, 0.2986, 0.4762], ["O", "2i", 0.0466, -0.0008, 0.6806], ["O", "2i", 0.0452, 0.8057, 0.0888], ["O", "2i", 0.0666, 0.3892, 0.5742], ["O", "2i", 0.0862, 0.269, 0.0016], ["O", "2i", 0.1061, 0.9574, 0.2077], ["O", "2i", 0.1049, 0.2255, 0.7461], ["O", "2i", 0.1599, 0.3226, 0.3687], ["O", "2i", 0.1747, 0.3989, 0.8995], ["O", "2i", 0.2122, 0.4885, 0.0484], ["O", "2i", 0.2485, 0.0628, 0.5411], ["O", "2i", 0.2497, 0.5879, 0.6045], ["O", "2i", 0.2492, 0.183, 0.0981], ["O", "2i", 0.2501, 0.7002, 0.2871], ["O", "2i", 0.3618, 0.3131, 0.4855], ["O", "2i", 0.3622, 0.3569, 0.7416], ["O", "2i", 0.43, 0.564, 0.1841], ["O", "2i", 0.4313, 0.0624, 0.8055], ["O", "2i", 0.461, 0.6252, 0.7204], ["O", "2i", 0.4764, 0.0496, 0.6895], ["O", "2i", 0.4901, 0.2018, 0.0021]], "relaxed_in": "r²SCAN", "starting_structure": "a measured one from the Crystallography Open Database"}, "ground_state": {"method": "r²SCAN", "program": "dft", "energy_above_hull_meV_per_atom": 0, "band_gap_eV": 5.55, "band_gap_with_spin_orbit_eV": 4.79, "magnetic_order": "none"}, "notes_on_the_results": {"notes": ["The valence bands are as high at the zone-boundary point k = (0.5, 0.5, 0.5), to within 0.01 eV.", "The remaining notes are on the crystal's structure and ground state.", "The ground state's band edges weren't searched for again with spin–orbit coupling, so its gap with that may be too wide."]}, "run_times": {"this_property": ["HSE06 single point with band energies, 2 runs (66 atoms, 6 k-points): 53 s (bands at 4 k-points) and 62 s (bands at 9 k-points) on 32 vCPUs (AMD EPYC).", "HSE06+SOC single point with band energies (66 atoms, 6 k-points, bands at 4 k-points): 9.8 min on 32 vCPUs (AMD EPYC).", "Together these used 6.2 vCPU-hours."]}}